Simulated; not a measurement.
{"series": "AlN with 8 X on cation sites and 8 Zr on cation sites, in a cell of 48 formula units, stress-free", "what_changes": "the element X", "about": "These values are gathered from the members' own records, and the series may have further members that aren't given here. A pair of members is compared in the methods that have both. The methods disagree on it if two put it in opposite orders, each by more than any stated margin, and it's otherwise too close to tell if one is within that margin. Signs are counted likewise. A percentage is null where the mean size is within the margin. Agreement between methods doesn't show that they're right.", "quantities": [{"quantity": "the rock salt phase's energy over the wurtzite phase's, in meV per formula unit", "methods_and_checks": ["DFT, from structures that the learned potential PET-MAD proposed. Each semilocal functional has its own relaxations, and any other method is a single point on those of r²SCAN+rVV10. Rock salt's cations are always quasi-random. The nearest checks against measurements follow, for r²SCAN+rVV10. The dopant's share past which rock salt is lower than wurtzite, against where it first appears in films: 33% off on 4 values (mark 25%). This missed our marks. It's 49% against 35 to 40% in AlScN, 37% against 58% in ZnMgO, and 19% against 30% in AlCrN."], "members": [{"member": "Mg", "r²SCAN+rVV10": 139.2, "r²SCAN": 182.6, "PBEsol": 61.5, "LDA": 43.8, "HSE06": 138.6}, {"member": "Ca", "r²SCAN+rVV10": 224.1, "r²SCAN": 261.7, "PBEsol": 148.3, "LDA": 130.1, "HSE06": 234.1}, {"member": "Zn", "r²SCAN+rVV10": 265.2, "r²SCAN": 310.1, "PBEsol": 188.3, "LDA": 179.0, "HSE06": 266.3}, {"member": "Be", "r²SCAN+rVV10": 241.6, "r²SCAN": 276.4, "PBEsol": 160.9, "LDA": 150.1, "HSE06": 233.2}, {"member": "Sr", "note": "No value, as the wurtzite phase had 1 of its 24 columns turn over."}], "agreement": {"margin": 2.0, "all methods": {"on_each_member's_sign": {"agree": 4, "disagree": 0}, "on_each_pair's_order": {"agree": 5, "disagree": 0, "too_close_to_tell": 1}}, "r²SCAN against r²SCAN+rVV10": {"on_each_member's_sign": {"agree": 4, "disagree": 0}, "on_each_pair's_order": {"agree": 6, "disagree": 0}, "mean_difference": 40.2, "mean_absolute_difference_as_percent_of_the_mean_size": 18.5, "mean_absolute_difference_in_changes_between_members_as_percent_of_their_mean_size": 9.1}, "PBEsol against r²SCAN+rVV10": {"on_each_member's_sign": {"agree": 4, "disagree": 0}, "on_each_pair's_order": {"agree": 6, "disagree": 0}, "mean_difference": -77.8, "mean_absolute_difference_as_percent_of_the_mean_size": 35.8, "mean_absolute_difference_in_changes_between_members_as_percent_of_their_mean_size": 3.9}, "LDA against r²SCAN+rVV10": {"on_each_member's_sign": {"agree": 4, "disagree": 0}, "on_each_pair's_order": {"agree": 6, "disagree": 0}, "mean_difference": -91.8, "mean_absolute_difference_as_percent_of_the_mean_size": 42.2, "mean_absolute_difference_in_changes_between_members_as_percent_of_their_mean_size": 7.6}, "HSE06 against r²SCAN+rVV10": {"on_each_member's_sign": {"agree": 4, "disagree": 0}, "on_each_pair's_order": {"agree": 5, "disagree": 0, "too_close_to_tell": 1}, "mean_difference": 0.525, "mean_absolute_difference_as_percent_of_the_mean_size": 2.3, "mean_absolute_difference_in_changes_between_members_as_percent_of_their_mean_size": 14.4}}}, {"quantity": "the wurtzite phase's gap, in eV", "methods_and_checks": ["DFT, from structures that the learned potential PET-MAD proposed. Each semilocal functional has its own relaxations, and any other method is a single point on those of r²SCAN+rVV10. The gap counts a defect's level. The nearest checks against measurements follow. The HSE06 gap, against AlScN, AlBN, AlYN and ZnMgO films: 12% off on 13 values (mark 10%); the changes are 39% off; 7 of 8 go the right way. This missed our marks."], "members": [{"member": "Mg", "r²SCAN+rVV10": 2.37, "r²SCAN": 2.38, "PBEsol": 2.0, "LDA": 1.97, "HSE06": 3.16}, {"member": "Ca", "r²SCAN+rVV10": 1.91, "r²SCAN": 1.93, "PBEsol": 1.58, "LDA": 1.53, "HSE06": 2.67}, {"member": "Zn", "r²SCAN+rVV10": 2.16, "r²SCAN": 2.18, "PBEsol": 1.83, "LDA": 1.78, "HSE06": 2.98}, {"member": "Be", "r²SCAN+rVV10": 2.56, "r²SCAN": 2.6, "PBEsol": 2.16, "LDA": 2.09, "HSE06": 3.36}, {"member": "Sr", "note": "No value, as the wurtzite phase had 1 of its 24 columns turn over."}], "agreement": {"margin": 0.03, "all methods": {"on_each_member's_sign": {"agree": 4, "disagree": 0}, "on_each_pair's_order": {"agree": 6, "disagree": 0}}, "r²SCAN against r²SCAN+rVV10": {"on_each_member's_sign": {"agree": 4, "disagree": 0}, "on_each_pair's_order": {"agree": 6, "disagree": 0}, "mean_difference": 0.0225, "mean_absolute_difference_as_percent_of_the_mean_size": 1.0, "mean_absolute_difference_in_changes_between_members_as_percent_of_their_mean_size": 4.2}, "PBEsol against r²SCAN+rVV10": {"on_each_member's_sign": {"agree": 4, "disagree": 0}, "on_each_pair's_order": {"agree": 6, "disagree": 0}, "mean_difference": -0.357, "mean_absolute_difference_as_percent_of_the_mean_size": 15.9, "mean_absolute_difference_in_changes_between_members_as_percent_of_their_mean_size": 11.6}, "LDA against r²SCAN+rVV10": {"on_each_member's_sign": {"agree": 4, "disagree": 0}, "on_each_pair's_order": {"agree": 6, "disagree": 0}, "mean_difference": -0.408, "mean_absolute_difference_as_percent_of_the_mean_size": 18.1, "mean_absolute_difference_in_changes_between_members_as_percent_of_their_mean_size": 13.4}, "HSE06 against r²SCAN+rVV10": {"on_each_member's_sign": {"agree": 4, "disagree": 0}, "on_each_pair's_order": {"agree": 6, "disagree": 0}, "mean_difference": 0.792, "mean_absolute_difference_as_percent_of_the_mean_size": 35.2, "mean_absolute_difference_in_changes_between_members_as_percent_of_their_mean_size": 8.8}}}, {"quantity": "the barrier to uniform reversal by the layered hexagonal structure, in meV per formula unit", "methods_and_checks": ["DFT, from structures that the learned potential PET-MAD proposed. Each semilocal functional has its own relaxations, and any other method is a single point on those of r²SCAN+rVV10. A barrier is its top over the starting state, so it leaves out the larger climb from any lower structure on the way. Barriers have no measured values. The nearest checks against measurements follow, for r²SCAN+rVV10. The steepest slope of a uniform reversal's energy against its polarisation, in stress-free cells, against alloy films' coercive fields: 4.0 times as large on 9 values (mark 50%). This missed our marks. In clamped AlScN it's 6 times. Films switch by nuclei and moving walls. That slope's relative changes, against those of coercive fields: the changes are 39% off; 12 of 14 go the right way. This met our marks."], "members": [{"member": "Mg", "r²SCAN+rVV10": 107.4, "r²SCAN": 116.2, "PBEsol": 78.2, "LDA": 74.3, "HSE06": 103.6}, {"member": "Ca", "r²SCAN+rVV10": 165.2, "r²SCAN": 175.7, "PBEsol": 124.5, "LDA": 118.3, "HSE06": 163.6}, {"member": "Zn", "r²SCAN+rVV10": 168.9, "r²SCAN": 178.3, "PBEsol": 134.8, "LDA": 134.3, "HSE06": 163.3}, {"member": "Be", "r²SCAN+rVV10": 169.6, "r²SCAN": 176.2, "PBEsol": 136.2, "LDA": 136.8, "HSE06": 163.7}, {"member": "Sr", "note": "No value, as the wurtzite phase had 1 of its 24 columns turn over."}], "agreement": {"margin": 2.0, "all methods": {"on_each_member's_sign": {"agree": 4, "disagree": 0}, "on_each_pair's_order": {"agree": 3, "disagree": 1, "too_close_to_tell": 2}}, "r²SCAN against r²SCAN+rVV10": {"on_each_member's_sign": {"agree": 4, "disagree": 0}, "on_each_pair's_order": {"agree": 4, "disagree": 0, "too_close_to_tell": 2}, "mean_difference": 8.82, "mean_absolute_difference_as_percent_of_the_mean_size": 5.8, "mean_absolute_difference_in_changes_between_members_as_percent_of_their_mean_size": 6.5}, "PBEsol against r²SCAN+rVV10": {"on_each_member's_sign": {"agree": 4, "disagree": 0}, "on_each_pair's_order": {"agree": 5, "disagree": 0, "too_close_to_tell": 1}, "mean_difference": -34.3, "mean_absolute_difference_as_percent_of_the_mean_size": 22.5, "mean_absolute_difference_in_changes_between_members_as_percent_of_their_mean_size": 18.5}, "LDA against r²SCAN+rVV10": {"on_each_member's_sign": {"agree": 4, "disagree": 0}, "on_each_pair's_order": {"agree": 5, "disagree": 0, "too_close_to_tell": 1}, "mean_difference": -36.8, "mean_absolute_difference_as_percent_of_the_mean_size": 24.1, "mean_absolute_difference_in_changes_between_members_as_percent_of_their_mean_size": 23.0}, "HSE06 against r²SCAN+rVV10": {"on_each_member's_sign": {"agree": 4, "disagree": 0}, "on_each_pair's_order": {"agree": 3, "disagree": 0, "too_close_to_tell": 3}, "mean_difference": -4.23, "mean_absolute_difference_as_percent_of_the_mean_size": 2.8, "mean_absolute_difference_in_changes_between_members_as_percent_of_their_mean_size": 7.7}}}, {"quantity": "the barrier on the lowest free path found, in meV per formula unit", "methods_and_checks": ["DFT, from structures that the learned potential PET-MAD proposed. Each semilocal functional has its own relaxations, and any other method is a single point on those of r²SCAN+rVV10. A barrier is its top over the starting state, so it leaves out the larger climb from any lower structure on the way. On a free path the rows of atoms needn't reverse in step, so its barrier depends on the cell's size. The main method is r²SCAN+rVV10. The other methods have only the saddle that is highest in the main one. Barriers have no measured values. The nearest checks against measurements follow, for r²SCAN+rVV10. The steepest slope of a uniform reversal's energy against its polarisation, in stress-free cells, against alloy films' coercive fields: 4.0 times as large on 9 values (mark 50%). This missed our marks. In clamped AlScN it's 6 times. Films switch by nuclei and moving walls. That slope's relative changes, against those of coercive fields: the changes are 39% off; 12 of 14 go the right way. This met our marks."], "members": [{"member": "Mg", "r²SCAN+rVV10": 59.7, "r²SCAN": 57.7, "PBEsol": 58.1, "LDA": 58.9, "HSE06": 57.1}, {"member": "Ca", "r²SCAN+rVV10": 32.7, "r²SCAN": 27.7, "PBEsol": 34.3, "LDA": 38.1, "HSE06": 25.3}, {"member": "Zn", "r²SCAN+rVV10": 71.4, "r²SCAN": 69.8, "PBEsol": 66.6, "LDA": 67.9, "HSE06": 68.8}, {"member": "Be", "r²SCAN+rVV10": 40.5, "r²SCAN": 38.4, "PBEsol": 39.7, "LDA": 40.4, "HSE06": 37.4}, {"member": "Sr", "note": "No value, as the wurtzite phase had 1 of its 24 columns turn over."}], "agreement": {"margin": 2.0, "all methods": {"on_each_member's_sign": {"agree": 4, "disagree": 0}, "on_each_pair's_order": {"agree": 6, "disagree": 0}}, "r²SCAN against r²SCAN+rVV10": {"on_each_member's_sign": {"agree": 4, "disagree": 0}, "on_each_pair's_order": {"agree": 6, "disagree": 0}, "mean_difference": -2.68, "mean_absolute_difference_as_percent_of_the_mean_size": 5.2, "mean_absolute_difference_in_changes_between_members_as_percent_of_their_mean_size": 7.6}, "PBEsol against r²SCAN+rVV10": {"on_each_member's_sign": {"agree": 4, "disagree": 0}, "on_each_pair's_order": {"agree": 6, "disagree": 0}, "mean_difference": -1.4, "mean_absolute_difference_as_percent_of_the_mean_size": 4.3, "mean_absolute_difference_in_changes_between_members_as_percent_of_their_mean_size": 14.8}, "LDA against r²SCAN+rVV10": {"on_each_member's_sign": {"agree": 4, "disagree": 0}, "on_each_pair's_order": {"agree": 6, "disagree": 0}, "mean_difference": 0.25, "mean_absolute_difference_as_percent_of_the_mean_size": 4.8, "mean_absolute_difference_in_changes_between_members_as_percent_of_their_mean_size": 20.3}, "HSE06 against r²SCAN+rVV10": {"on_each_member's_sign": {"agree": 4, "disagree": 0}, "on_each_pair's_order": {"agree": 6, "disagree": 0}, "mean_difference": -3.93, "mean_absolute_difference_as_percent_of_the_mean_size": 7.7, "mean_absolute_difference_in_changes_between_members_as_percent_of_their_mean_size": 11.0}}}, {"quantity": "the polarisation that reverses by the layered hexagonal structure, in μC/cm²", "methods_and_checks": ["DFT, from structures that the learned potential PET-MAD proposed. Each semilocal functional has its own relaxations, and any other method is a single point on those of r²SCAN+rVV10. The nearest checks against measurements follow, for r²SCAN+rVV10. The polarisation, against the remanent one of AlScN, AlBN, AlYN, AlGdN, GaScN and ZnMgO films: 7% off on 15 values (mark 10%); the changes are 37% off; 6 of 6 go the right way. This met our marks."], "members": [{"member": "Mg", "r²SCAN+rVV10": 114.9, "r²SCAN": 115.2, "PBEsol": 113.3, "LDA": 114.3}, {"member": "Ca", "r²SCAN+rVV10": 111.0, "r²SCAN": 111.2, "PBEsol": 109.7, "LDA": 110.6}, {"member": "Zn", "r²SCAN+rVV10": 119.0, "r²SCAN": 119.0, "PBEsol": 117.9, "LDA": 119.3}, {"member": "Be", "r²SCAN+rVV10": 118.4, "r²SCAN": 118.6, "PBEsol": 116.5, "LDA": 117.8}, {"member": "Sr", "note": "No value, as the wurtzite phase had 1 of its 24 columns turn over."}], "agreement": {"margin": 0.3, "all methods": {"on_each_member's_sign": {"agree": 4, "disagree": 0}, "on_each_pair's_order": {"agree": 6, "disagree": 0}}, "r²SCAN against r²SCAN+rVV10": {"on_each_member's_sign": {"agree": 4, "disagree": 0}, "on_each_pair's_order": {"agree": 6, "disagree": 0}, "mean_difference": 0.175, "mean_absolute_difference_as_percent_of_the_mean_size": 0.2, "mean_absolute_difference_in_changes_between_members_as_percent_of_their_mean_size": 3.3}, "PBEsol against r²SCAN+rVV10": {"on_each_member's_sign": {"agree": 4, "disagree": 0}, "on_each_pair's_order": {"agree": 6, "disagree": 0}, "mean_difference": -1.48, "mean_absolute_difference_as_percent_of_the_mean_size": 1.3, "mean_absolute_difference_in_changes_between_members_as_percent_of_their_mean_size": 9.8}, "LDA against r²SCAN+rVV10": {"on_each_member's_sign": {"agree": 4, "disagree": 0}, "on_each_pair's_order": {"agree": 6, "disagree": 0}, "mean_difference": -0.325, "mean_absolute_difference_as_percent_of_the_mean_size": 0.4, "mean_absolute_difference_in_changes_between_members_as_percent_of_their_mean_size": 10.5}}}]}